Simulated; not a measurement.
{"formula": "LaCl3", "space_group": "P6_3/m", "property": "band gap under pressure", "method": {"name": "r²SCAN+rVV10, from cells of slightly less and more volume with the shape and atoms relaxed, at 0 K", "program": "dft", "known_error": "In our tests of r²SCAN on nine mostly stiff crystals without moments, the gap's dE/d ln V was on average 1.0 eV from the measured one and its dE/dP 7 meV per GPa, though a soft crystal's error per GPa can be many times that."}, "notes": ["The remaining notes are on the crystal's structure and ground state.", "The gap of a halide in r²SCAN+rVV10 is typically 25 to 35% too narrow, by our tests."], "caution": "The crystal's structure or ground state is in some doubt; see the notes after the results.", "values": {"gap_slope_with_pressure_meV_per_GPa": 83.5, "gap_slope_with_log_volume_eV": -3.06, "least_direct_gap_slope_with_log_volume_eV": -1.57, "hydrostatic_bulk_modulus_GPa": 36.6}, "measured": ["Measured: bulk modulus 30.1 GPa."], "structure": {"cell": {"a": 7.461, "c": 4.37}, "sites": [["La", "2c", "1/3", "2/3", 0.25], ["Cl", "6h", 0.3861, 0.0859, 0.25]], "relaxed_in": "r²SCAN+rVV10", "starting_structure": "a calculated one from the Materials Project"}, "ground_state": {"method": "r²SCAN+rVV10", "program": "dft", "energy_above_hull_meV_per_atom": 0, "band_gap_eV": 4.43, "magnetic_order": "none"}, "notes_on_the_results": {"notes": ["With 2% less and more volume (steps of 0.02 in ln V), and the shape and atoms relaxed, the pressure changes by +0.77 and −0.70 GPa, which is a bulk modulus of 36.6 GPa. Each 1% of volume changes a by 0.46% and c by 0.08%.", "The r²SCAN+rVV10 gap changes by +60 meV when squeezed and by −62 meV when stretched, so dE/d ln V is −3.06 eV and dE/dP is 83.5 meV per GPa.", "The least direct gap changes by +29 meV when squeezed and by −33 meV when stretched, so its dE/d ln V is −1.57 eV and its dE/dP is 42.9 meV per GPa.", "The remaining notes are on the crystal's structure and ground state.", "Learned potentials relaxed some other structures of this formula and put them higher, and DFT didn't calculate them, so one may still be lower."]}, "run_times": {"this_property": ["r²SCAN+rVV10 relaxation in a fixed cell, 5 runs (8 atoms, 225 k-points): from 5 s (1 step) to 11 s (3 steps) on 16 vCPUs (AMD EPYC), summing to 35 s.", "r²SCAN+rVV10 single point with band energies, 3 runs (8 atoms, 54 k-points): from 7 s to 8 s (both of those: bands at 38 k-points) on 4 vCPUs (AMD EPYC), summing to 23 s.", "Together these used 11 vCPU-minutes."]}}